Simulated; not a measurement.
{"formula": "Ti3PdO", "space_group": "Pm-3m", "property": "magnetic ground state among collinear orders", "method": {"name": "r²SCAN", "program": "dft", "known_error": "On metals with no moment on V to Ni or in an f shell in our tests, it told rightly whether a magnet has a net moment or is an antiferromagnet in 4 of 7, gave moments to 7 of 18 that have no magnetic order, and made weak magnets' moments several times too large. Its competing phases and elements may have used any of our builds. Put on one zero, their energies agreed within 0.13 meV per atom in nine of ten, but about one magnetic run in fifty ended in another state."}, "notes": ["The moments are spins alone, and a site's is that within a sphere whose radius is about 0.4 of its atom's shortest bond.", "The polarisation is averaged over about 0.1 eV."], "caution": "Some of these results are doubtful; see the notes after them.", "structure": {"cell": {"a": 4.082}, "sites": [["Ti", "3c", 0, 0.5, 0.5], ["Pd", "1a", 0, 0, 0], ["O", "1b", 0.5, 0.5, 0.5]], "relaxed_in": "r²SCAN", "starting_structure": "a calculated one from the Alexandria database"}, "values": {"magnetic_order": "ferromagnetic", "kind_of_order_is_decided_in_this_method": true, "net_moment_μB_per_formula_unit": 1.0, "magnetisation_T": 0.17, "site_moments_μB": {"Ti": 0.21}, "spin_polarisation_at_fermi_level_percent": 52, "list_of_orders": [{"order": "parallel spins", "energy_meV_per_magnetic_atom": 0}, {"order": "spins opposed in 1/4 of the Ti–Ti pairs at 2.89 Å, half of the bridged Ti–Ti pairs at 4.08 Å and half of the other Ti–Ti pairs at 4.08 Å", "energy_meV_per_magnetic_atom": 8.0}, {"order": "no moments", "energy_meV_per_magnetic_atom": 10.9}]}, "ground_state": {"method": "r²SCAN", "program": "dft", "energy_above_hull_meV_per_atom": 37}, "notes_on_the_results": {"notes": ["By their coarse meshes of k-points, the list's energies can be several meV off.", "Another structure of this formula, one from the Materials Project in space group I4/mcm, lies 17 meV per atom below the crystal.", "The pairs that O bridges at over 140° are Ti–O–Ti at 4.08 Å (180°). DFT often gives a metal weak moments that the real one lacks, so this one's may not be real.", "This is the lowest state found from seven collinear starts. The list's distances and energies, per Ti, are from rougher runs with fewer k-points, on the structure relaxed from parallel spins. With the full k-points, and relaxed only where that promised a gain, the best other state, which has no moments, lies 12.7 meV per Ti higher. An order that turns over less often, as with two layers up and two down, or unevenly, as with one spin in four, lies closer to parallel spins, at +4.7 meV per Ti with the full k-points, but isn't counted as the best other state. The list leaves out further states, from +11.6 up."]}}